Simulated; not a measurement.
{"material": "amorphous Sn₅₃In₃₁Al₁₆ oxide", "family": "amorphous oxide semiconductors", "design": {"base": "Sn", "second": "In", "second_percent": 31, "third": "Al", "third_percent": 16, "fourth": null, "fourth_percent": 0}, "nominal_atomic_percent": {"Al": 5.79, "In": 11.21, "O": 63.83, "Sn": 19.17}, "method": "One cell of this glass, which learned potentials quenched from the melt and DFT then relaxed. One cell's values scatter about the glass's. Springs kept the hot anions from pairing. So fast a quench leaves more disorder than a real glass has, and the composition may really crystallise or unmix. VASP then calculated the cells in r²SCAN+rVV10 at one k-point, without spin. A cell counts as relaxed if no force is over 0.15 eV/Å. A learned potential proposes how the ions follow a strain or a field, and directions in which it slides are pinned. That can leave one cell's modulus a fifth too high. The moduli are Voigt's averages, an upper bound. Neighbours are counted within 1.32 times the cation's usual distance to its three nearest anions, and their means are over the cations. The mean bond length averages each kind of bond's median. The formation energy is from the elements' crystals and molecules, whose runs had their own cutoff and k-meshes, with no correction. The electrons' responses are plain r²SCAN's. The spectrum is of independent electrons on a finer mesh, with the empty bands raised by HSE06's shift. Tauc's line is fitted where α is 30,000 to 200,000 per cm, and no gap is given where it ends well below the cells' lowest transitions. The index is at 633 nm, from ε∞ in a finite field, with that spectrum's dispersion.", "check_against_measurements": {"summary": "Against measurements on dense films and bulk glasses of oxides and oxynitrides, this method's mean error, and its root-mean-square error in a change, were: density 1% low and 5% (45 cases); Young's modulus 18% low and 21% (29 cases); index 1% high and 3% (34 cases); dielectric constant κ 3% low and 37% (76 cases); Tauc gap 13% low and 23% (31 cases, and 1 with no value). Over amorphous materials of all sorts, they were 1% high and 2% for 50 bond lengths, and 1% high and 13% for 53 coordination numbers. No formation energy or thermal conductivity was compared.", "properties": {"density": {"bar": "met", "least_change_taken_as_resolved": "12%"}, "Young's modulus": {"bar": "missed, with an error in a change of 21% (23% among films), against a bar of 11% and 64% for predicting no change", "least_change_taken_as_resolved": "26%"}, "refractive index": {"bar": "missed, with an error in a change of 4.1% among films, against a bar of 3.5% and 19% for predicting no change", "least_change_taken_as_resolved": "7%"}, "dielectric constant κ": {"bar": "missed, with an error in a change of 37% (45% among films), against a bar of 15% and 90% for predicting no change", "least_change_taken_as_resolved": "57%"}, "mean bond length": {"bar": "missed, with an error in a change of 2.7% among films, against a bar of 2% and 22% for predicting no change", "least_change_taken_as_resolved": "4%"}, "mean coordination number": {"bar": "missed, with an error in a change of 13% (15% among films), against a bar of 10% and 69% for predicting no change", "least_change_taken_as_resolved": "17%"}}}, "atoms_in_the_cell": {"Al": 6, "In": 10, "O": 62, "Sn": 19}, "density_g_per_cm3": 6.289, "youngs_modulus_gpa": 134.661, "mean_coordination": 5.714, "mean_bond_length_angstrom": 2.07, "formation_energy_ev_per_atom": -1.987, "bulk_modulus_gpa": 112.385, "shear_modulus_gpa": 51.781, "failures": [], "structure_from_the_learned_potential": {"cubic_cell_side_angstrom": 10.645, "positions_angstrom": {"Al": [[0.05, 1.2, 2.36], [6.502, 7.452, 4.208], [1.56, 3.628, 2.586], [3.004, 1.446, 4.235], [3.541, 8.827, 3.915], [9.345, 9.994, 0.391]], "In": [[2.73, 10.584, 7.435], [5.053, 2.08, 0.626], [4.98, 5.465, 1.615], [5.584, 2.14, 6.682], [7.817, 10.509, 6.036], [10.568, 5.027, 8.342], [7.519, 7.14, 9.842], [6.954, 10.289, 9.088], [0.579, 10.18, 5.382], [7.149, 4.329, 3.864]], "O": [[8.717, 5.213, 2.649], [5.196, 8.457, 3.377], [3.232, 1.152, 0.229], [0.917, 4.854, 3.785], [0.514, 3.607, 6.756], [3.022, 6.966, 4.411], [10.127, 8.576, 1.309], [2.342, 8.487, 2.553], [0.943, 9.357, 7.181], [4.38, 6.128, 8.973], [0.787, 0.56, 0.815], [4.49, 9.326, 0.597], [7.636, 1.841, 7.281], [0.624, 5.953, 1.303], [1.727, 1.947, 3.059], [3.087, 3.231, 4.871], [7.768, 3.951, 0.208], [1.427, 6.166, 9.245], [2.072, 3.676, 0.834], [10.427, 2.985, 2.066], [5.932, 8.394, 8.874], [10.037, 6.266, 6.498], [5.174, 6.783, 6.005], [5.789, 4.109, 5.56], [5.985, 3.047, 2.573], [2.272, 3.51, 8.85], [7.612, 8.34, 2.972], [9.099, 0.22, 1.967], [6.119, 7.037, 0.751], [3.655, 9.399, 5.606], [9.855, 0.811, 6.513], [8.959, 0.597, 9.619], [3.196, 4.867, 2.816], [6.029, 0.356, 1.773], [0.358, 10.385, 3.432], [4.692, 4.054, 0.157], [1.192, 0.97, 8.654], [7.334, 6.39, 7.852], [3.763, 1.757, 7.56], [7.777, 1.283, 4.568], [10.451, 3.484, 9.989], [2.006, 1.067, 5.708], [3.522, 4.86, 6.767], [6.361, 1.492, 9.805], [9.406, 6.202, 10.096], [5.699, 5.861, 3.527], [0.013, 7.35, 3.771], [3.58, 8.878, 8.178], [9.284, 9.106, 5.176], [3.378, 10.606, 3.155], [7.652, 9.182, 0.169], [8.796, 3.994, 7.938], [10.11, 8.951, 9.65], [2.09, 8.737, 10.453], [8.478, 9.259, 7.686], [6.794, 8.608, 5.651], [5.915, 3.666, 8.261], [5.935, 10.568, 7.195], [3.34, 6.512, 0.67], [8.936, 3.815, 4.884], [7.906, 6.421, 4.882], [4.815, 1.316, 4.824]], "Sn": [[9.826, 5.622, 4.435], [8.467, 7.527, 6.528], [2.603, 10.123, 1.283], [6.201, 1.273, 3.455], [6.189, 8.94, 1.633], [5.085, 8.687, 6.836], [10.259, 10.373, 8.299], [3.999, 7.929, 9.896], [9.52, 8.988, 3.126], [0.468, 7.456, 10.548], [1.765, 6.573, 2.877], [2.966, 4.945, 10.043], [9.582, 4.481, 0.937], [1.431, 2.177, 10.255], [9.327, 2.742, 6.465], [2.446, 3.085, 6.807], [5.51, 5.386, 7.412], [7.599, 2.948, 9.173], [3.961, 5.15, 4.767]]}}, "structure_relaxed_by_dft": {"cubic_cell_side_angstrom": 10.636, "positions_angstrom": {"Al": [[0.042, 1.201, 2.361], [6.483, 7.439, 4.211], [1.572, 3.622, 2.59], [3.006, 1.439, 4.233], [3.539, 8.823, 3.911], [9.336, 10.005, 0.394]], "In": [[2.728, 10.578, 7.443], [5.037, 2.071, 0.62], [4.994, 5.446, 1.609], [5.586, 2.136, 6.682], [7.809, 10.495, 6.025], [10.563, 5.031, 8.331], [7.513, 7.133, 9.831], [6.937, 10.284, 9.083], [0.588, 10.16, 5.378], [7.151, 4.329, 3.865]], "O": [[8.714, 5.215, 2.65], [5.186, 8.438, 3.365], [3.218, 1.146, 0.223], [0.922, 4.85, 3.785], [0.511, 3.599, 6.749], [3.025, 6.956, 4.408], [10.115, 8.574, 1.31], [2.335, 8.486, 2.558], [0.943, 9.342, 7.181], [4.377, 6.116, 8.961], [0.768, 0.554, 0.81], [4.489, 9.316, 0.59], [7.637, 1.828, 7.283], [0.62, 5.956, 1.3], [1.724, 1.935, 3.057], [3.085, 3.223, 4.863], [7.755, 3.975, 0.215], [1.431, 6.163, 9.244], [2.067, 3.669, 0.832], [10.418, 2.986, 2.063], [5.921, 8.383, 8.866], [10.037, 6.262, 6.492], [5.178, 6.78, 5.992], [5.792, 4.102, 5.559], [5.974, 3.049, 2.569], [2.267, 3.505, 8.841], [7.602, 8.336, 2.98], [9.08, 0.225, 1.976], [6.124, 7.024, 0.753], [3.645, 9.393, 5.597], [9.854, 0.813, 6.492], [8.95, 0.615, 9.61], [3.195, 4.851, 2.807], [6.019, 0.354, 1.768], [0.356, 10.378, 3.432], [4.685, 4.042, 0.152], [1.183, 0.976, 8.644], [7.325, 6.385, 7.838], [3.766, 1.758, 7.56], [7.771, 1.287, 4.56], [10.43, 3.482, 9.976], [2.009, 1.061, 5.707], [3.517, 4.856, 6.758], [6.352, 1.494, 9.8], [9.405, 6.208, 10.076], [5.696, 5.852, 3.525], [0.015, 7.342, 3.763], [3.565, 8.862, 8.171], [9.28, 9.09, 5.179], [3.389, 10.602, 3.147], [7.649, 9.178, 0.168], [8.783, 4.001, 7.93], [10.105, 8.961, 9.645], [2.091, 8.727, 10.448], [8.467, 9.248, 7.685], [6.782, 8.603, 5.641], [5.921, 3.663, 8.262], [5.92, 10.562, 7.186], [3.349, 6.502, 0.676], [8.939, 3.805, 4.879], [7.897, 6.411, 4.878], [4.815, 1.317, 4.82]], "Sn": [[9.824, 5.615, 4.434], [8.456, 7.516, 6.521], [2.598, 10.115, 1.281], [6.196, 1.274, 3.447], [6.187, 8.928, 1.629], [5.075, 8.68, 6.83], [10.245, 10.371, 8.286], [3.993, 7.916, 9.883], [9.509, 8.979, 3.126], [0.464, 7.459, 10.536], [1.769, 6.568, 2.872], [2.965, 4.936, 10.036], [9.578, 4.489, 0.94], [1.419, 2.177, 10.247], [9.315, 2.741, 6.467], [2.443, 3.078, 6.799], [5.505, 5.376, 7.403], [7.6, 2.948, 9.179], [3.961, 5.14, 4.757]]}}, "run_times": ["melt and quench on the learned potential PET-MAD-S 1.6 (with VASP's single points, to correct its pressure), 6 runs (97 to 102 atoms): 3,154 to 6,204 s each on 16 vCPUs (AMD EPYC, Intel Xeon).", "r²SCAN+rVV10 relaxation in VASP, 6 runs (97 to 102 atoms): 514 to 1,333 s each on 16 vCPUs (AMD EPYC, Intel Xeon).", "r²SCAN response to a field in VASP, 4 runs (97 to 102 atoms): 2,101 to 3,009 s each on 16 vCPUs (AMD EPYC).", "r²SCAN+rVV10 force constants in VASP, 4 runs (97 to 102 atoms): 725 to 896 s each on 16 vCPUs (AMD EPYC, Intel Xeon).", "r²SCAN+rVV10 elastic constants in VASP, 6 runs (97 to 102 atoms): 1,063 to 2,052 s each on 16 vCPUs (AMD EPYC, Intel Xeon).", "HSE06 levels in VASP, 4 runs (97 to 102 atoms): 267 to 363 s each on 16 vCPUs (AMD EPYC).", "r²SCAN optical spectrum in VASP, 4 runs (97 to 102 atoms): 854 to 1,902 s each on 16 vCPUs (AMD EPYC)."]}